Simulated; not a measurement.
{"material": "amorphous Al₀.₈Si₀.₂O₁.₃₇N₀.₁₅ on GaN", "family": "amorphous insulators on GaN and silicon carbide", "design": {"channel": "GaN", "host": "Al", "guest": "Si", "share": 0.2, "nitrogen": 0.1}, "what": "one periodic stack of amorphous Al₀.₈Si₀.₂O₁.₃₇N₀.₁₅ and GaN(0001), with two interfaces", "formula": "Al40Ga120H18N128O77Si10", "method": "Quenched from the melt with the learned potential PET-MAD, and partly relaxed in r²SCAN with the channel's inner planes held. The barriers use this stack's line-up, HSE06 edges for the channel, and dielectric-dependent PBE0 edges for the vibrating glass. The channel is two mirrored halves, whose backs are capped with hydrogen and face each other across a gap.", "check_against_measurements": {"summary": "Barriers for holes were compared with 18 photoemission values from three groups, mostly of simple oxides on GaN. A change of insulator within one group's values was 0.63 eV off, against 1.03 eV for predicting no change, but among the metal oxides alone it was hardly better than predicting no change. Barriers for electrons failed the same check (1.6 eV off, no better than no change), and oxynitrides, the interface's own dipole and the other properties are unchecked.", "properties": {"barrier for holes": {"bar": "missed, with an error in a change of 0.63 eV, where 0.5 was allowed and predicting no change gives 1.03", "least_change_taken_as_resolved": "0.65 eV"}}, "failed": {"barrier for electrons": "an error in a change of 1.63 eV, against a bar of 0.50 and 1.60 for predicting no change"}}, "known_limit": "Against 12 measured cases on GaN and SiC, ten of this method's conduction edges were within about 0.8 eV, as often high as low. MgO's was about 3 eV too low, and that of an oxide of Al and Ti 1.5 eV too high. So a change in the barrier for electrons between insulators was no better than predicting none.", "caveats": ["By our own rule, a cell is partly crystallised if its cations' strongest Bragg peak is over half a perfect crystal's. Glassy ones have 0.15 to 0.4 of it, and some lie between.", "The hybrid's gaps of these glasses can miss those of real films by about 2 eV either way. Silica's is 9.9 eV against a measured 8.9 (Afanas'ev and Stesmans, 2000), and MgO's barriers on GaN are 2.3 eV for holes and 0.1 for electrons, against a measured 1.2 and 2.8 (Supardan and colleagues, 2019)."], "against_photoemission": "This very pair wasn't compared. In the check's Al₂O₃ on GaN, the insulator's conduction edge over the channel's valence edge is 0.13 eV above the median of 3 series of measurements (whose values span 0.8 eV), and the barrier for holes is within 0.1 eV of the median of 2 series of measurements (whose values span 0.8 eV). Nitrogen moves the valence edge, and this design may miss by another amount.", "quench_ps": 13.8, "partly_crystallised": false, "strongest_bragg_peak_of_the_cations": 0.209, "barriers_ev": {"electrons": 3.185, "holes": 0.675}, "r2scan_gap_at_one_k_point_ev": 0.806, "largest_force_left_ev_angstrom": 0.151, "structure_from_learned_potential": {"lattice_angstrom": [[9.567, 5.524, 0.0], [-9.567, 5.524, 0.0], [0.0, 0.0, 45.762]], "sites_fractional": [["Ga", 0.0015, 0.5002, 0.6121], ["Ga", 0.1629, 0.8264, 0.6135], ["Ga", 0.995, 0.9987, 0.6115], ["Ga", 0.1646, 0.329, 0.6126], ["Ga", 0.3379, 0.6698, 0.6131], ["Ga", 0.3309, 0.1656, 0.6123], ["Ga", 0.5005, 0.4996, 0.6098], ["Ga", 0.6664, 0.8338, 0.6109], ["Ga", 0.5011, 0.9967, 0.6118], ["Ga", 0.6623, 0.3344, 0.615], ["Ga", 0.8317, 0.6651, 0.6097], ["Ga", 0.8278, 0.1705, 0.6126], ["N", 0.1695, 0.6642, 0.5985], ["N", 0.3305, 0.9971, 0.6006], ["N", 0.1641, 0.1636, 0.5988], ["N", 0.3298, 0.497, 0.5999], ["N", 0.5004, 0.8309, 0.597], ["N", 0.4952, 0.3304, 0.5982], ["N", 0.6652, 0.6673, 0.5966], ["N", 0.8311, 0.0041, 0.5992], ["N", 0.6634, 0.1708, 0.5987], ["N", 0.8333, 0.4957, 0.5987], ["N", 0.0001, 0.8347, 0.599], ["N", 0.0, 0.3319, 0.5994], ["Ga", 0.1673, 0.6663, 0.5561], ["Ga", 0.3329, 0.9994, 0.5568], ["Ga", 0.1669, 0.1666, 0.556], ["Ga", 0.3326, 0.5, 0.5564], ["Ga", 0.4998, 0.8328, 0.5554], ["Ga", 0.5, 0.3326, 0.5559], ["Ga", 0.6664, 0.6671, 0.555], ["Ga", 0.8328, 0.0007, 0.556], ["Ga", 0.6663, 0.1678, 0.5563], ["Ga", 0.8328, 0.4982, 0.5562], ["Ga", 0.0006, 0.8336, 0.556], ["Ga", 0.0, 0.3332, 0.5563], ["N", 0.0, 0.5, 0.5424], ["N", 0.1667, 0.8333, 0.5424], ["N", 0.0, 0.0, 0.5424], ["N", 0.1667, 0.3333, 0.5424], ["N", 0.3333, 0.6667, 0.5424], ["N", 0.3333, 0.1667, 0.5424], ["N", 0.5, 0.5, 0.5424], ["N", 0.6667, 0.8333, 0.5424], ["N", 0.5, 0.0, 0.5424], ["N", 0.6667, 0.3333, 0.5424], ["N", 0.8333, 0.6667, 0.5424], ["N", 0.8333, 0.1667, 0.5424], ["Ga", 0.0, 0.5, 0.4996], ["Ga", 0.1667, 0.8333, 0.4996], ["Ga", 0.0, 0.0, 0.4996], ["Ga", 0.1667, 0.3333, 0.4996], ["Ga", 0.3333, 0.6667, 0.4996], ["Ga", 0.3333, 0.1667, 0.4996], ["Ga", 0.5, 0.5, 0.4996], ["Ga", 0.6667, 0.8333, 0.4996], ["Ga", 0.5, 0.0, 0.4996], ["Ga", 0.6667, 0.3333, 0.4996], ["Ga", 0.8333, 0.6667, 0.4996], ["Ga", 0.8333, 0.1667, 0.4996], ["N", 0.1667, 0.6667, 0.4856], ["N", 0.3333, 1.0, 0.4856], ["N", 0.1667, 0.1667, 0.4856], ["N", 0.3333, 0.5, 0.4856], ["N", 0.5, 0.8333, 0.4856], ["N", 0.5, 0.3333, 0.4856], ["N", 0.6667, 0.6667, 0.4856], ["N", 0.8333, 1.0, 0.4856], ["N", 0.6667, 0.1667, 0.4856], ["N", 0.8333, 0.5, 0.4856], ["N", 0.0, 0.8333, 0.4856], ["N", 1.0, 0.3333, 0.4856], ["Ga", 0.1667, 0.6667, 0.4429], ["Ga", 0.3333, 1.0, 0.4429], ["Ga", 0.1667, 0.1667, 0.4429], ["Ga", 0.3333, 0.5, 0.4429], ["Ga", 0.5, 0.8333, 0.4429], ["Ga", 0.5, 0.3333, 0.4429], ["Ga", 0.6667, 0.6667, 0.4429], ["Ga", 0.8333, 1.0, 0.4429], ["Ga", 0.6667, 0.1667, 0.4429], ["Ga", 0.8333, 0.5, 0.4429], ["Ga", 0.0, 0.8333, 0.4429], ["Ga", 1.0, 0.3333, 0.4429], ["N", 0.0, 0.5, 0.4289], ["N", 0.1667, 0.8333, 0.4289], ["N", 0.0, 0.0, 0.4289], ["N", 0.1667, 0.3333, 0.4289], ["N", 0.3333, 0.6667, 0.4289], ["N", 0.3333, 0.1667, 0.4289], ["N", 0.5, 0.5, 0.4289], ["N", 0.6667, 0.8333, 0.4289], ["N", 0.5, 0.0, 0.4289], ["N", 0.6667, 0.3333, 0.4289], ["N", 0.8333, 0.6667, 0.4289], ["N", 0.8333, 0.1667, 0.4289], ["Ga", 0.0, 0.5, 0.3861], ["Ga", 0.1667, 0.8333, 0.3861], ["Ga", 0.0, 0.0, 0.3861], ["Ga", 0.1667, 0.3333, 0.3861], ["Ga", 0.3333, 0.6667, 0.3861], ["Ga", 0.3333, 0.1667, 0.3861], ["Ga", 0.5, 0.5, 0.3861], ["Ga", 0.6667, 0.8333, 0.3861], ["Ga", 0.5, 0.0, 0.3861], ["Ga", 0.6667, 0.3333, 0.3861], ["Ga", 0.8333, 0.6667, 0.3861], ["Ga", 0.8333, 0.1667, 0.3861], ["N", 0.1667, 0.6667, 0.3721], ["N", 0.3333, 1.0, 0.3721], ["N", 0.1667, 0.1667, 0.3721], ["N", 0.3333, 0.5, 0.3721], ["N", 0.5, 0.8333, 0.3721], ["N", 0.5, 0.3333, 0.3721], ["N", 0.6667, 0.6667, 0.3721], ["N", 0.8333, 1.0, 0.3721], ["N", 0.6667, 0.1667, 0.3721], ["N", 0.8333, 0.5, 0.3721], ["N", 0.0, 0.8333, 0.3721], ["N", 1.0, 0.3333, 0.3721], ["H", 0.3333, 1.0, 0.3498], ["H", 0.1667, 0.1667, 0.3498], ["H", 0.3333, 0.5, 0.3498], ["H", 0.5, 0.8333, 0.3498], ["H", 0.6667, 0.6667, 0.3498], ["H", 0.6667, 0.1667, 0.3498], ["H", 0.8333, 0.5, 0.3498], ["H", 0.0, 0.8333, 0.3498], ["H", 1.0, 0.3333, 0.3498], ["Ga", 0.0106, 0.5113, 0.9999], ["Ga", 0.1743, 0.8353, 0.0014], ["Ga", 0.0115, 0.0046, 0.001], ["Ga", 0.173, 0.3438, 0.997], ["Ga", 0.3427, 0.67, 0.9997], ["Ga", 0.3409, 0.1739, 0.0001], ["Ga", 0.4927, 0.4958, 0.0008], ["Ga", 0.6771, 0.848, 0.9978], ["Ga", 0.5084, 0.0078, 0.0006], ["Ga", 0.6671, 0.3338, 0.0007], ["Ga", 0.834, 0.6729, 0.0005], ["Ga", 0.8458, 0.1816, 0.9978], ["N", 0.177, 0.672, 0.015], ["N", 0.3412, 0.0078, 0.0144], ["N", 0.1737, 0.1755, 0.0117], ["N", 0.3326, 0.504, 0.0156], ["N", 0.5074, 0.8405, 0.013], ["N", 0.5024, 0.3368, 0.0156], ["N", 0.6625, 0.6703, 0.0127], ["N", 0.8457, 0.0098, 0.013], ["N", 0.6747, 0.1716, 0.0146], ["N", 0.8366, 0.5048, 0.0121], ["N", 0.0044, 0.836, 0.0147], ["N", 0.0094, 0.3436, 0.0138], ["Ga", 0.1682, 0.6668, 0.057], ["Ga", 0.3348, 0.0012, 0.0569], ["Ga", 0.168, 0.169, 0.0562], ["Ga", 0.3324, 0.5002, 0.0571], ["Ga", 0.5008, 0.8339, 0.0563], ["Ga", 0.5001, 0.3338, 0.0574], ["Ga", 0.6652, 0.667, 0.056], ["Ga", 0.8346, 0.0016, 0.0561], ["Ga", 0.6681, 0.1672, 0.0567], ["Ga", 0.834, 0.5004, 0.0561], ["Ga", 0.0006, 0.8336, 0.0571], ["Ga", 0.0014, 0.3344, 0.0561], ["N", 0.0, 0.5, 0.0707], ["N", 0.1667, 0.8333, 0.0707], ["N", 0.0, 0.0, 0.0707], ["N", 0.1667, 0.3333, 0.0707], ["N", 0.3333, 0.6667, 0.0707], ["N", 0.3333, 0.1667, 0.0707], ["N", 0.5, 0.5, 0.0707], ["N", 0.6667, 0.8333, 0.0707], ["N", 0.5, 0.0, 0.0707], ["N", 0.6667, 0.3333, 0.0707], ["N", 0.8333, 0.6667, 0.0707], ["N", 0.8333, 0.1667, 0.0707], ["Ga", 0.0, 0.5, 0.1135], ["Ga", 0.1667, 0.8333, 0.1135], ["Ga", 0.0, 0.0, 0.1135], ["Ga", 0.1667, 0.3333, 0.1135], ["Ga", 0.3333, 0.6667, 0.1135], ["Ga", 0.3333, 0.1667, 0.1135], ["Ga", 0.5, 0.5, 0.1135], ["Ga", 0.6667, 0.8333, 0.1135], ["Ga", 0.5, 0.0, 0.1135], ["Ga", 0.6667, 0.3333, 0.1135], ["Ga", 0.8333, 0.6667, 0.1135], ["Ga", 0.8333, 0.1667, 0.1135], ["N", 0.1667, 0.6667, 0.1275], ["N", 0.3333, 1.0, 0.1275], ["N", 0.1667, 0.1667, 0.1275], ["N", 0.3333, 0.5, 0.1275], ["N", 0.5, 0.8333, 0.1275], ["N", 0.5, 0.3333, 0.1275], ["N", 0.6667, 0.6667, 0.1275], ["N", 0.8333, 1.0, 0.1275], ["N", 0.6667, 0.1667, 0.1275], ["N", 0.8333, 0.5, 0.1275], ["N", 0.0, 0.8333, 0.1275], ["N", 1.0, 0.3333, 0.1275], ["Ga", 0.1667, 0.6667, 0.1703], ["Ga", 0.3333, 1.0, 0.1703], ["Ga", 0.1667, 0.1667, 0.1703], ["Ga", 0.3333, 0.5, 0.1703], ["Ga", 0.5, 0.8333, 0.1703], ["Ga", 0.5, 0.3333, 0.1703], ["Ga", 0.6667, 0.6667, 0.1703], ["Ga", 0.8333, 1.0, 0.1703], ["Ga", 0.6667, 0.1667, 0.1703], ["Ga", 0.8333, 0.5, 0.1703], ["Ga", 0.0, 0.8333, 0.1703], ["Ga", 1.0, 0.3333, 0.1703], ["N", 0.0, 0.5, 0.1842], ["N", 0.1667, 0.8333, 0.1842], ["N", 0.0, 0.0, 0.1842], ["N", 0.1667, 0.3333, 0.1842], ["N", 0.3333, 0.6667, 0.1842], ["N", 0.3333, 0.1667, 0.1842], ["N", 0.5, 0.5, 0.1842], ["N", 0.6667, 0.8333, 0.1842], ["N", 0.5, 0.0, 0.1842], ["N", 0.6667, 0.3333, 0.1842], ["N", 0.8333, 0.6667, 0.1842], ["N", 0.8333, 0.1667, 0.1842], ["Ga", 0.0, 0.5, 0.227], ["Ga", 0.1667, 0.8333, 0.227], ["Ga", 0.0, 0.0, 0.227], ["Ga", 0.1667, 0.3333, 0.227], ["Ga", 0.3333, 0.6667, 0.227], ["Ga", 0.3333, 0.1667, 0.227], ["Ga", 0.5, 0.5, 0.227], ["Ga", 0.6667, 0.8333, 0.227], ["Ga", 0.5, 0.0, 0.227], ["Ga", 0.6667, 0.3333, 0.227], ["Ga", 0.8333, 0.6667, 0.227], ["Ga", 0.8333, 0.1667, 0.227], ["N", 0.1667, 0.6667, 0.241], ["N", 0.3333, 1.0, 0.241], ["N", 0.1667, 0.1667, 0.241], ["N", 0.3333, 0.5, 0.241], ["N", 0.5, 0.8333, 0.241], ["N", 0.5, 0.3333, 0.241], ["N", 0.6667, 0.6667, 0.241], ["N", 0.8333, 1.0, 0.241], ["N", 0.6667, 0.1667, 0.241], ["N", 0.8333, 0.5, 0.241], ["N", 0.0, 0.8333, 0.241], ["N", 1.0, 0.3333, 0.241], ["H", 0.3333, 1.0, 0.2633], ["H", 0.1667, 0.1667, 0.2633], ["H", 0.3333, 0.5, 0.2633], ["H", 0.5, 0.8333, 0.2633], ["H", 0.6667, 0.6667, 0.2633], ["H", 0.6667, 0.1667, 0.2633], ["H", 0.8333, 0.5, 0.2633], ["H", 0.0, 0.8333, 0.2633], ["H", 1.0, 0.3333, 0.2633], ["Al", 0.8626, 0.6781, 0.7148], ["Al", 0.3037, 0.7912, 0.8341], ["Al", 0.5596, 0.9773, 0.8826], ["O", 0.2423, 0.3412, 0.8603], ["N", 0.1465, 0.1114, 0.7033], ["O", 0.5372, 0.1186, 0.8602], ["O", 0.9708, 0.7992, 0.7439], ["O", 0.7701, 0.6752, 0.8523], ["O", 0.3227, 0.6138, 0.7573], ["O", 0.5042, 0.8149, 0.9059], ["N", 0.8548, 0.2151, 0.9579], ["O", 0.5303, 0.5265, 0.6508], ["O", 0.5674, 0.3613, 0.7654], ["Al", 0.0194, 0.0848, 0.784], ["Al", 0.4884, 0.3545, 0.8005], ["Al", 0.1904, 0.3037, 0.8244], ["Al", 0.8585, 0.8747, 0.9451], ["O", 0.2121, 0.6595, 0.8051], ["O", 0.1333, 0.2878, 0.6547], ["O", 0.9084, 0.0562, 0.7346], ["Al", 0.1503, 0.7997, 0.8884], ["O", 0.1996, 0.6518, 0.694], ["Al", 0.8733, 0.5076, 0.7684], ["Si", 0.3755, 0.4322, 0.8799], ["Al", 0.5383, 0.7578, 0.9385], ["O", 0.388, 0.4084, 0.9668], ["O", 0.7418, 0.41, 0.8703], ["O", 0.874, 0.8421, 0.7005], ["Al", 0.499, 0.7099, 0.7396], ["O", 0.5432, 0.2173, 0.807], ["O", 0.8815, 0.9054, 0.7873], ["O", 0.1562, 0.3754, 0.9544], ["O", 0.2078, 0.8568, 0.8529], ["N", 0.6279, 0.3528, 0.6548], ["Al", 0.7122, 0.0665, 0.9408], ["Al", 0.2886, 0.1874, 0.7341], ["Al", 0.7946, 0.5424, 0.8331], ["O", 0.9942, 0.0224, 0.6533], ["O", 0.821, 0.7113, 0.9617], ["O", 0.0401, 0.9836, 0.9568], ["O", 0.3222, 0.1274, 0.8359], ["Al", 0.9893, 0.3734, 0.9413], ["N", 0.3554, 0.6546, 0.9568], ["O", 0.3276, 0.1129, 0.9567], ["O", 0.2483, 0.3317, 0.7379], ["O", 0.8287, 0.2038, 0.6535], ["Al", 0.7171, 0.8964, 0.7932], ["O", 0.0949, 0.1215, 0.8183], ["O", 0.6896, 0.8195, 0.6516], ["O", 0.6406, 0.8616, 0.7551], ["O", 0.5958, 0.3024, 0.9635], ["Al", 0.8256, 0.9286, 0.6763], ["Al", 0.6096, 0.2238, 0.7705], ["O", 0.5417, 0.1337, 0.6927], ["N", 0.3386, 0.3806, 0.7986], ["O", 0.3886, 0.9523, 0.8097], ["O", 0.4502, 0.8796, 0.7148], ["O", 0.859, 0.6227, 0.7943], ["O", 0.2336, 0.7178, 0.9068], ["O", 0.6735, 0.5692, 0.6973], ["O", 0.3925, 0.6882, 0.652], ["O", 0.1275, 0.0704, 0.7569], ["Al", 0.1424, 0.9929, 0.8354], ["O", 0.6086, 0.7544, 0.8138], ["O", 0.0006, 0.3087, 0.7062], ["O", 0.015, 0.9263, 0.8615], ["O", 0.781, 0.5266, 0.7385], ["O", 0.1427, 0.776, 0.6515], ["Si", 0.8601, 0.494, 0.8967], ["Al", 0.5699, 0.2809, 0.8828], ["Al", 0.8916, 0.7824, 0.8779], ["Si", 0.1777, 0.9608, 0.945], ["O", 0.9419, 0.5255, 0.8349], ["O", 0.0274, 0.4927, 0.6533], ["Al", 0.997, 0.329, 0.6701], ["Si", 0.1493, 0.1495, 0.6686], ["Si", 0.6739, 0.5183, 0.6639], ["O", 0.0206, 0.2424, 0.771], ["O", 0.1697, 0.9408, 0.9106], ["O", 0.7835, 0.0762, 0.799], ["N", 0.704, 0.8968, 0.9557], ["Al", 0.3694, 0.6916, 0.8816], ["O", 0.5159, 0.5599, 0.7478], ["O", 0.5373, 0.9804, 0.649], ["O", 0.0509, 0.3544, 0.8203], ["O", 0.948, 0.4223, 0.9072], ["O", 0.7317, 0.0068, 0.6942], ["O", 0.2317, 0.6183, 0.8556], ["O", 0.4731, 0.3656, 0.8844], ["Al", 0.6594, 0.0927, 0.6733], ["O", 0.2513, 0.8082, 0.758], ["O", 0.5532, 0.6085, 0.9348], ["Al", 0.4757, 0.038, 0.7267], ["Si", 0.4454, 0.0945, 0.8303], ["O", 0.7526, 0.4938, 0.9207], ["Al", 0.0059, 0.9646, 0.7273], ["Al", 0.6013, 0.632, 0.8378], ["O", 0.8079, 0.6418, 0.6483], ["Al", 0.7125, 0.6165, 0.9313], ["N", 0.1866, 0.8309, 0.9612], ["Al", 0.0607, 0.2408, 0.7329], ["Al", 0.9019, 0.2561, 0.7951], ["O", 0.9639, 0.6665, 0.8883], ["Al", 0.4788, 0.2411, 0.6787], ["O", 0.5357, 0.0396, 0.9582], ["Al", 0.3433, 0.4593, 0.7644], ["O", 0.1224, 0.9001, 0.7995], ["O", 0.5105, 0.1667, 0.9125], ["O", 0.4693, 0.5934, 0.8657], ["O", 0.6095, 0.48, 0.824], ["O", 0.3163, 0.478, 0.9092], ["Al", 0.5929, 0.4618, 0.7327], ["O", 0.3048, 0.1746, 0.6543], ["O", 0.7987, 0.3301, 0.7808], ["Si", 0.2019, 0.6546, 0.7691], ["O", 0.4869, 0.6864, 0.7011], ["Si", 0.0791, 0.6445, 0.674], ["Si", 0.3289, 0.4861, 0.9455], ["Al", 0.5352, 0.6739, 0.6662], ["Al", 0.2064, 0.6904, 0.945], ["Al", 0.2768, 0.953, 0.7775], ["O", 0.0441, 0.5425, 0.7611], ["O", 0.4542, 0.3132, 0.7106], ["O", 0.6449, 0.1142, 0.7449], ["Al", 0.7327, 0.0192, 0.7342], ["O", 0.4538, 0.8475, 0.8568], ["N", 0.3848, 0.0955, 0.7512], ["Al", 0.3736, 0.7525, 0.6885], ["O", 0.9509, 0.6247, 0.6922], ["O", 0.0487, 0.5383, 0.9595], ["Si", 0.4966, 0.1611, 0.9468], ["Al", 0.0919, 0.5219, 0.8323], ["O", 0.8136, 0.7866, 0.911], ["O", 0.7047, 0.0763, 0.9033], ["Al", 0.9553, 0.7971, 0.7828]]}, "structure_after_r2scan": {"lattice_angstrom": [[9.567, 5.524, 0.0], [-9.567, 5.524, 0.0], [0.0, 0.0, 45.762]], "sites_fractional": [["Ga", 0.9996, 0.4971, 0.6124], ["Ga", 0.1618, 0.8232, 0.6149], ["Ga", 0.9934, 0.9966, 0.6122], ["Ga", 0.1632, 0.3267, 0.6132], ["Ga", 0.3361, 0.6682, 0.6137], ["Ga", 0.3295, 0.1637, 0.6131], ["Ga", 0.4988, 0.4983, 0.6105], ["Ga", 0.6642, 0.8318, 0.6119], ["Ga", 0.501, 0.996, 0.612], ["Ga", 0.6609, 0.3332, 0.6155], ["Ga", 0.8298, 0.6632, 0.6104], ["Ga", 0.8253, 0.1678, 0.6134], ["N", 0.1677, 0.662, 0.5989], ["N", 0.3288, 0.9948, 0.6011], ["N", 0.1627, 0.1616, 0.5991], ["N", 0.3282, 0.4953, 0.6001], ["N", 0.499, 0.8288, 0.5974], ["N", 0.4934, 0.3291, 0.5985], ["N", 0.6638, 0.6661, 0.597], ["N", 0.8294, 0.0016, 0.5996], ["N", 0.6634, 0.1706, 0.5987], ["N", 0.8323, 0.4947, 0.599], ["N", 0.9995, 0.8327, 0.5997], ["N", 0.9985, 0.3291, 0.5996], ["Ga", 0.1673, 0.6662, 0.5565], ["Ga", 0.3326, 0.999, 0.5572], ["Ga", 0.1667, 0.1664, 0.5563], ["Ga", 0.3324, 0.4998, 0.5567], ["Ga", 0.4999, 0.8325, 0.5557], ["Ga", 0.4997, 0.3325, 0.5562], ["Ga", 0.6663, 0.6671, 0.5553], ["Ga", 0.8324, 0.0004, 0.5564], ["Ga", 0.6665, 0.1681, 0.5566], ["Ga", 0.8327, 0.4981, 0.5565], ["Ga", 0.0006, 0.8334, 0.5566], ["Ga", 0.9997, 0.3328, 0.5566], ["N", 0.0, 0.5, 0.5424], ["N", 0.1667, 0.8333, 0.5424], ["N", 0.0, 0.0, 0.5424], ["N", 0.1667, 0.3333, 0.5424], ["N", 0.3333, 0.6667, 0.5424], ["N", 0.3333, 0.1667, 0.5424], ["N", 0.5, 0.5, 0.5424], ["N", 0.6667, 0.8333, 0.5424], ["N", 0.5, 0.0, 0.5424], ["N", 0.6667, 0.3333, 0.5424], ["N", 0.8333, 0.6667, 0.5424], ["N", 0.8333, 0.1667, 0.5424], ["Ga", 0.0, 0.5, 0.4996], ["Ga", 0.1667, 0.8333, 0.4996], ["Ga", 0.0, 0.0, 0.4996], ["Ga", 0.1667, 0.3333, 0.4996], ["Ga", 0.3333, 0.6667, 0.4996], ["Ga", 0.3333, 0.1667, 0.4996], ["Ga", 0.5, 0.5, 0.4996], ["Ga", 0.6667, 0.8333, 0.4996], ["Ga", 0.5, 0.0, 0.4996], ["Ga", 0.6667, 0.3333, 0.4996], ["Ga", 0.8333, 0.6667, 0.4996], ["Ga", 0.8333, 0.1667, 0.4996], ["N", 0.1667, 0.6667, 0.4856], ["N", 0.3333, 1.0, 0.4856], ["N", 0.1667, 0.1667, 0.4856], ["N", 0.3333, 0.5, 0.4856], ["N", 0.5, 0.8333, 0.4856], ["N", 0.5, 0.3333, 0.4856], ["N", 0.6667, 0.6667, 0.4856], ["N", 0.8333, 1.0, 0.4856], ["N", 0.6667, 0.1667, 0.4856], ["N", 0.8333, 0.5, 0.4856], ["N", 0.0, 0.8333, 0.4856], ["N", 1.0, 0.3333, 0.4856], ["Ga", 0.1667, 0.6667, 0.4429], ["Ga", 0.3333, 1.0, 0.4429], ["Ga", 0.1667, 0.1667, 0.4429], ["Ga", 0.3333, 0.5, 0.4429], ["Ga", 0.5, 0.8333, 0.4429], ["Ga", 0.5, 0.3333, 0.4429], ["Ga", 0.6667, 0.6667, 0.4429], ["Ga", 0.8333, 1.0, 0.4429], ["Ga", 0.6667, 0.1667, 0.4429], ["Ga", 0.8333, 0.5, 0.4429], ["Ga", 0.0, 0.8333, 0.4429], ["Ga", 1.0, 0.3333, 0.4429], ["N", 0.0, 0.5, 0.4289], ["N", 0.1667, 0.8333, 0.4289], ["N", 0.0, 0.0, 0.4289], ["N", 0.1667, 0.3333, 0.4289], ["N", 0.3333, 0.6667, 0.4289], ["N", 0.3333, 0.1667, 0.4289], ["N", 0.5, 0.5, 0.4289], ["N", 0.6667, 0.8333, 0.4289], ["N", 0.5, 0.0, 0.4289], ["N", 0.6667, 0.3333, 0.4289], ["N", 0.8333, 0.6667, 0.4289], ["N", 0.8333, 0.1667, 0.4289], ["Ga", 0.0, 0.5, 0.3861], ["Ga", 0.1667, 0.8333, 0.3861], ["Ga", 0.0, 0.0, 0.3861], ["Ga", 0.1667, 0.3333, 0.3861], ["Ga", 0.3333, 0.6667, 0.3861], ["Ga", 0.3333, 0.1667, 0.3861], ["Ga", 0.5, 0.5, 0.3861], ["Ga", 0.6667, 0.8333, 0.3861], ["Ga", 0.5, 0.0, 0.3861], ["Ga", 0.6667, 0.3333, 0.3861], ["Ga", 0.8333, 0.6667, 0.3861], ["Ga", 0.8333, 0.1667, 0.3861], ["N", 0.1667, 0.6667, 0.3721], ["N", 0.3333, 1.0, 0.3721], ["N", 0.1667, 0.1667, 0.3721], ["N", 0.3333, 0.5, 0.3721], ["N", 0.5, 0.8333, 0.3721], ["N", 0.5, 0.3333, 0.3721], ["N", 0.6667, 0.6667, 0.3721], ["N", 0.8333, 1.0, 0.3721], ["N", 0.6667, 0.1667, 0.3721], ["N", 0.8333, 0.5, 0.3721], ["N", 0.0, 0.8333, 0.3721], ["N", 1.0, 0.3333, 0.3721], ["H", 0.3333, 1.0, 0.3498], ["H", 0.1667, 0.1667, 0.3498], ["H", 0.3333, 0.5, 0.3498], ["H", 0.5, 0.8333, 0.3498], ["H", 0.6667, 0.6667, 0.3498], ["H", 0.6667, 0.1667, 0.3498], ["H", 0.8333, 0.5, 0.3498], ["H", 0.0, 0.8333, 0.3498], ["H", 1.0, 0.3333, 0.3498], ["Ga", 0.0075, 0.5074, 0.0001], ["Ga", 0.1717, 0.8323, 0.0017], ["Ga", 0.0085, 0.0013, 0.0009], ["Ga", 0.1708, 0.3406, 0.9973], ["Ga", 0.3396, 0.6666, 0.9999], ["Ga", 0.3389, 0.1727, 0.9999], ["Ga", 0.4897, 0.4926, 0.0011], ["Ga", 0.6738, 0.8446, 0.998], ["Ga", 0.5054, 0.0052, 0.0009], ["Ga", 0.6637, 0.3303, 0.001], ["Ga", 0.8314, 0.6702, 0.0008], ["Ga", 0.8429, 0.178, 0.998], ["N", 0.1741, 0.6687, 0.0152], ["N", 0.3387, 0.006, 0.0145], ["N", 0.1709, 0.1721, 0.0119], ["N", 0.3303, 0.5015, 0.0159], ["N", 0.5045, 0.838, 0.0132], ["N", 0.5, 0.3348, 0.016], ["N", 0.6598, 0.6674, 0.013], ["N", 0.843, 0.0064, 0.0131], ["N", 0.6722, 0.1689, 0.0148], ["N", 0.834, 0.502, 0.0122], ["N", 0.0021, 0.8335, 0.0149], ["N", 0.0069, 0.3404, 0.014], ["Ga", 0.1679, 0.6664, 0.0571], ["Ga", 0.3346, 0.0012, 0.0568], ["Ga", 0.1676, 0.1686, 0.056], ["Ga", 0.3321, 0.4999, 0.0572], ["Ga", 0.5005, 0.8336, 0.0562], ["Ga", 0.4997, 0.3335, 0.0575], ["Ga", 0.6646, 0.6667, 0.056], ["Ga", 0.8344, 0.0012, 0.056], ["Ga", 0.6678, 0.1668, 0.0568], ["Ga", 0.8335, 0.5, 0.0561], ["Ga", 0.0002, 0.8333, 0.0571], ["Ga", 0.0012, 0.334, 0.0561], ["N", 0.0, 0.5, 0.0707], ["N", 0.1667, 0.8333, 0.0707], ["N", 0.0, 0.0, 0.0707], ["N", 0.1667, 0.3333, 0.0707], ["N", 0.3333, 0.6667, 0.0707], ["N", 0.3333, 0.1667, 0.0707], ["N", 0.5, 0.5, 0.0707], ["N", 0.6667, 0.8333, 0.0707], ["N", 0.5, 0.0, 0.0707], ["N", 0.6667, 0.3333, 0.0707], ["N", 0.8333, 0.6667, 0.0707], ["N", 0.8333, 0.1667, 0.0707], ["Ga", 0.0, 0.5, 0.1135], ["Ga", 0.1667, 0.8333, 0.1135], ["Ga", 0.0, 0.0, 0.1135], ["Ga", 0.1667, 0.3333, 0.1135], ["Ga", 0.3333, 0.6667, 0.1135], ["Ga", 0.3333, 0.1667, 0.1135], ["Ga", 0.5, 0.5, 0.1135], ["Ga", 0.6667, 0.8333, 0.1135], ["Ga", 0.5, 0.0, 0.1135], ["Ga", 0.6667, 0.3333, 0.1135], ["Ga", 0.8333, 0.6667, 0.1135], ["Ga", 0.8333, 0.1667, 0.1135], ["N", 0.1667, 0.6667, 0.1275], ["N", 0.3333, 1.0, 0.1275], ["N", 0.1667, 0.1667, 0.1275], ["N", 0.3333, 0.5, 0.1275], ["N", 0.5, 0.8333, 0.1275], ["N", 0.5, 0.3333, 0.1275], ["N", 0.6667, 0.6667, 0.1275], ["N", 0.8333, 1.0, 0.1275], ["N", 0.6667, 0.1667, 0.1275], ["N", 0.8333, 0.5, 0.1275], ["N", 0.0, 0.8333, 0.1275], ["N", 1.0, 0.3333, 0.1275], ["Ga", 0.1667, 0.6667, 0.1703], ["Ga", 0.3333, 1.0, 0.1703], ["Ga", 0.1667, 0.1667, 0.1703], ["Ga", 0.3333, 0.5, 0.1703], ["Ga", 0.5, 0.8333, 0.1703], ["Ga", 0.5, 0.3333, 0.1703], ["Ga", 0.6667, 0.6667, 0.1703], ["Ga", 0.8333, 1.0, 0.1703], ["Ga", 0.6667, 0.1667, 0.1703], ["Ga", 0.8333, 0.5, 0.1703], ["Ga", 0.0, 0.8333, 0.1703], ["Ga", 1.0, 0.3333, 0.1703], ["N", 0.0, 0.5, 0.1842], ["N", 0.1667, 0.8333, 0.1842], ["N", 0.0, 0.0, 0.1842], ["N", 0.1667, 0.3333, 0.1842], ["N", 0.3333, 0.6667, 0.1842], ["N", 0.3333, 0.1667, 0.1842], ["N", 0.5, 0.5, 0.1842], ["N", 0.6667, 0.8333, 0.1842], ["N", 0.5, 0.0, 0.1842], ["N", 0.6667, 0.3333, 0.1842], ["N", 0.8333, 0.6667, 0.1842], ["N", 0.8333, 0.1667, 0.1842], ["Ga", 0.0, 0.5, 0.227], ["Ga", 0.1667, 0.8333, 0.227], ["Ga", 0.0, 0.0, 0.227], ["Ga", 0.1667, 0.3333, 0.227], ["Ga", 0.3333, 0.6667, 0.227], ["Ga", 0.3333, 0.1667, 0.227], ["Ga", 0.5, 0.5, 0.227], ["Ga", 0.6667, 0.8333, 0.227], ["Ga", 0.5, 0.0, 0.227], ["Ga", 0.6667, 0.3333, 0.227], ["Ga", 0.8333, 0.6667, 0.227], ["Ga", 0.8333, 0.1667, 0.227], ["N", 0.1667, 0.6667, 0.241], ["N", 0.3333, 1.0, 0.241], ["N", 0.1667, 0.1667, 0.241], ["N", 0.3333, 0.5, 0.241], ["N", 0.5, 0.8333, 0.241], ["N", 0.5, 0.3333, 0.241], ["N", 0.6667, 0.6667, 0.241], ["N", 0.8333, 1.0, 0.241], ["N", 0.6667, 0.1667, 0.241], ["N", 0.8333, 0.5, 0.241], ["N", 0.0, 0.8333, 0.241], ["N", 1.0, 0.3333, 0.241], ["H", 0.3333, 1.0, 0.2633], ["H", 0.1667, 0.1667, 0.2633], ["H", 0.3333, 0.5, 0.2633], ["H", 0.5, 0.8333, 0.2633], ["H", 0.6667, 0.6667, 0.2633], ["H", 0.6667, 0.1667, 0.2633], ["H", 0.8333, 0.5, 0.2633], ["H", 0.0, 0.8333, 0.2633], ["H", 1.0, 0.3333, 0.2633], ["Al", 0.8564, 0.6704, 0.7153], ["Al", 0.2937, 0.7787, 0.8345], ["Al", 0.548, 0.9643, 0.8829], ["O", 0.2272, 0.3259, 0.8609], ["N", 0.1386, 0.1018, 0.704], ["O", 0.5223, 0.1047, 0.8608], ["O", 0.9686, 0.7896, 0.7439], ["O", 0.7597, 0.6628, 0.853], ["O", 0.3141, 0.601, 0.7585], ["O", 0.4956, 0.8023, 0.906], ["N", 0.8481, 0.2086, 0.9582], ["O", 0.5261, 0.5252, 0.6513], ["O", 0.5606, 0.352, 0.7664], ["Al", 0.9895, 0.0718, 0.783], ["Al", 0.4799, 0.3443, 0.8012], ["Al", 0.1787, 0.2905, 0.8244], ["Al", 0.8525, 0.8686, 0.9449], ["O", 0.2017, 0.6466, 0.8059], ["O", 0.1325, 0.2835, 0.6552], ["O", 0.9004, 0.0452, 0.7383], ["Al", 0.142, 0.789, 0.8887], ["O", 0.1848, 0.6278, 0.6953], ["Al", 0.8624, 0.4939, 0.7688], ["Si", 0.3628, 0.4183, 0.8797], ["Al", 0.5322, 0.7495, 0.9386], ["O", 0.3794, 0.4001, 0.9679], ["O", 0.7303, 0.3977, 0.8719], ["O", 0.8673, 0.8361, 0.7016], ["Al", 0.49, 0.6932, 0.741], ["O", 0.5309, 0.2047, 0.8079], ["O", 0.8698, 0.883, 0.7875], ["O", 0.1501, 0.3688, 0.9549], ["O", 0.2, 0.8441, 0.8535], ["N", 0.6254, 0.3514, 0.6553], ["Al", 0.7053, 0.0602, 0.9409], ["Al", 0.2808, 0.1761, 0.7352], ["Al", 0.787, 0.5327, 0.8333], ["O", 0.9908, 0.0178, 0.6539], ["O", 0.8152, 0.7068, 0.9622], ["O", 0.0341, 0.9762, 0.9573], ["O", 0.3077, 0.1141, 0.8363], ["Al", 0.9836, 0.3659, 0.9414], ["N", 0.3497, 0.6468, 0.9573], ["O", 0.3195, 0.1039, 0.9569], ["O", 0.2472, 0.3236, 0.7381], ["O", 0.8277, 0.1971, 0.6542], ["Al", 0.7095, 0.8785, 0.7929], ["O", 0.0784, 0.1094, 0.817], ["O", 0.685, 0.8169, 0.6528], ["O", 0.6284, 0.8486, 0.7557], ["O", 0.5843, 0.2925, 0.9646], ["Al", 0.823, 0.9249, 0.6771], ["Al", 0.5955, 0.2102, 0.7711], ["O", 0.546, 0.1344, 0.6936], ["N", 0.3325, 0.3728, 0.8002], ["O", 0.3794, 0.9401, 0.8102], ["O", 0.433, 0.8754, 0.7121], ["O", 0.853, 0.6104, 0.7948], ["O", 0.2267, 0.7096, 0.9072], ["O", 0.6672, 0.5643, 0.6979], ["O", 0.3869, 0.684, 0.6529], ["O", 0.1163, 0.0645, 0.7578], ["Al", 0.127, 0.9857, 0.834], ["O", 0.5999, 0.7441, 0.8148], ["O", 0.996, 0.2942, 0.7064], ["O", 0.0056, 0.9171, 0.8613], ["O", 0.774, 0.5186, 0.7389], ["O", 0.1438, 0.7685, 0.6529], ["Si", 0.8519, 0.4843, 0.8973], ["Al", 0.5575, 0.2679, 0.8828], ["Al", 0.8835, 0.7731, 0.8777], ["Si", 0.1707, 0.9521, 0.945], ["O", 0.9311, 0.512, 0.8366], ["O", 0.0204, 0.4842, 0.6535], ["Al", 0.9952, 0.3223, 0.6706], ["Si", 0.1462, 0.144, 0.6695], ["Si", 0.6693, 0.5162, 0.6644], ["O", 0.0246, 0.2498, 0.7704], ["O", 0.159, 0.9297, 0.9108], ["O", 0.8002, 0.0663, 0.7957], ["N", 0.6981, 0.8909, 0.956], ["Al", 0.3611, 0.6796, 0.8816], ["O", 0.5089, 0.5477, 0.7492], ["O", 0.542, 0.9828, 0.6488], ["O", 0.0402, 0.343, 0.8211], ["O", 0.9426, 0.415, 0.9076], ["O", 0.7302, 0.002, 0.6958], ["O", 0.2213, 0.6053, 0.8565], ["O", 0.4602, 0.3519, 0.8849], ["Al", 0.6584, 0.087, 0.6744], ["O", 0.2435, 0.7948, 0.7586], ["O", 0.5477, 0.5997, 0.9364], ["Al", 0.468, 0.031, 0.7266], ["Si", 0.4305, 0.0808, 0.8308], ["O", 0.7514, 0.4876, 0.9228], ["Al", 0.9997, 0.9556, 0.7284], ["Al", 0.5909, 0.6184, 0.8381], ["O", 0.8034, 0.6407, 0.6489], ["Al", 0.7078, 0.6096, 0.9317], ["N", 0.1809, 0.8234, 0.9616], ["Al", 0.0599, 0.2315, 0.7333], ["Al", 0.9009, 0.2538, 0.7941], ["O", 0.9551, 0.6574, 0.8889], ["Al", 0.4786, 0.237, 0.6794], ["O", 0.5296, 0.0329, 0.9588], ["Al", 0.3336, 0.4458, 0.7657], ["O", 0.1155, 0.8882, 0.7997], ["O", 0.5025, 0.1588, 0.9131], ["O", 0.4584, 0.5797, 0.8658], ["O", 0.6021, 0.468, 0.8248], ["O", 0.3097, 0.4678, 0.9097], ["Al", 0.5858, 0.4515, 0.7335], ["O", 0.3017, 0.1686, 0.6551], ["O", 0.7865, 0.3165, 0.7814], ["Si", 0.1926, 0.6414, 0.7699], ["O", 0.476, 0.6771, 0.7025], ["Si", 0.0717, 0.6333, 0.6747], ["Si", 0.3228, 0.4779, 0.9457], ["Al", 0.5305, 0.6713, 0.6676], ["Al", 0.1999, 0.6825, 0.9451], ["Al", 0.2697, 0.9403, 0.7779], ["O", 0.0338, 0.5297, 0.7623], ["O", 0.4503, 0.3044, 0.7114], ["O", 0.6328, 0.099, 0.7464], ["Al", 0.7256, 0.0097, 0.7359], ["O", 0.4453, 0.8353, 0.8569], ["N", 0.3778, 0.0856, 0.7521], ["Al", 0.3577, 0.7366, 0.6895], ["O", 0.9431, 0.617, 0.6921], ["O", 0.0438, 0.5308, 0.9599], ["Si", 0.4885, 0.1525, 0.9472], ["Al", 0.0819, 0.51, 0.8332], ["O", 0.8071, 0.7786, 0.9112], ["O", 0.6923, 0.0647, 0.9035], ["Al", 0.9506, 0.784, 0.7827]]}, "definitions": "The barrier for holes is the channel's valence edge less the insulator's, and that for electrons is the insulator's conduction edge less the channel's. By our own rule, the glass's valence edge passes over one filled level for every 20 anions, which in oxides usually puts it 0.2 to 0.7 eV under the highest, and with nitrogen can put it further. Its conduction edge passes over up to as many empty levels that are spread over fewer than ten atoms.", "run_times": ["r²SCAN and HSE06 on the channel's crystal (4 atoms): 11 s on 16 vCPUs (Intel Xeon).", "melt, quench and vibrations of the glass with PET-MAD, 6 runs (126 atoms): 1,116 to 2,886 s each on 4 vCPUs (AMD EPYC, Intel Xeon).", "r²SCAN relaxation of the glass in the DFT code, 6 runs (126 atoms): 120 to 196 s each on 16 vCPUs (AMD EPYC, Intel Xeon).", "levels of the glass in the DFT code, once with HSE06 and twice with dielectric-dependent PBE0, 6 runs (126 atoms): 139 to 372 s each on 16 vCPUs (AMD EPYC).", "melt and quench of the insulator on the channel with PET-MAD, 10 runs (303 atoms): 729 to 2,901 s each on 16 vCPUs (AMD EPYC, Intel Xeon).", "r²SCAN relaxation of the stack in the DFT code, 10 runs (393 atoms): 311 to 972 s each on 16 vCPUs (AMD EPYC, Intel Xeon)."]}